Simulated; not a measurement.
{"formula": "Ba5Ru2O9(O2)", "space_group": "C2/c", "property": "band gap and magnetic moments under pressure", "method": {"name": "r²SCAN, from cells of slightly less and more volume with the shape and atoms relaxed, at 0 K", "program": "dft", "known_error": "In our tests of r²SCAN on nine mostly stiff crystals without moments, the gap's dE/d ln V was on average 1.0 eV from the measured one and its dE/dP 7 meV per GPa, though a soft crystal's error per GPa can be many times that, and those tests say nothing of a magnet's slopes."}, "notes": ["The remaining notes are on the crystal's structure and ground state.", "r²SCAN can choose the wrong magnetic order, or give one to a crystal that really has none."], "caution": "Some of these results are doubtful; see the notes after them.", "values": {"gap_slope_with_pressure_meV_per_GPa": -11.3, "gap_slope_with_log_volume_eV": 1.0, "least_direct_gap_slope_with_log_volume_eV": 0.79, "log_moment_slope_with_log_volume": 0.16, "hydrostatic_bulk_modulus_GPa": 88.8}, "structure": {"cell": {"a": 5.981, "b": 10.311, "c": 18.094, "beta": 91}, "sites": [["Ba", "4e", 0, 0.1645, 0.25], ["Ba", "8f", 0.001, 0.4995, 0.1387], ["Ba", "8f", 0.0061, 0.165, 0.4833], ["Ru", "8f", 0.0051, 0.1677, 0.6739], ["O", "4e", 0, 0.6837, 0.25], ["O", "8f", 0.0091, 0.011, 0.6206], ["O", "8f", 0.1073, 0.4637, 0.5001], ["O", "8f", 0.2209, 0.2435, 0.8872], ["O", "8f", 0.2214, 0.0955, 0.7526], ["O", "8f", 0.2413, 0.2445, 0.6219]], "relaxed_in": "r²SCAN", "starting_structure": "a calculated one from the Alexandria database"}, "ground_state": {"method": "r²SCAN", "program": "dft", "energy_above_hull_meV_per_atom": 0, "band_gap_eV": 1.46, "magnetic_order": "antiferromagnetic"}, "notes_on_the_results": {"notes": ["With 2% less and more volume (steps of 0.02 in ln V), and the shape and atoms relaxed, in the same magnetic order, the pressure changes by +1.86 and −1.69 GPa, which is a bulk modulus of 88.8 GPa. Each 1% of volume changes a by 0.40%, b by 0.45% and c by 0.16%, and the angles too.", "The r²SCAN gap changes by −20 meV when squeezed and by +20 meV when stretched, so dE/d ln V is 1.00 eV and dE/dP is −11.3 meV per GPa.", "The least direct gap changes by −16 meV when squeezed and by +15 meV when stretched, so its dE/d ln V is 0.79 eV and its dE/dP is −8.9 meV per GPa.", "The integral of the spin density's size, which is 0.32 μB per atom, changes by −0.34% when squeezed and by +0.31% when stretched, so d ln m/d ln V is 0.16.", "A slope of under 1 eV in the volume is within the method's error, so even its sign is unsure.", "The remaining notes are on the crystal's structure and ground state.", "Against the structure on which the magnetic orders were first compared, the lowest one's relaxation strains the crystal by up to 1.6% and shifts atoms by up to 0.11 Å.", "Without a U, the gap in r²SCAN of a compound with moments on an open d shell can be several times too narrow.", "The ground state leaves out spin–orbit coupling, which is strong on Ru, and can change or remove the moments, and with them the order and any gap."]}, "run_times": {"this_property": ["r²SCAN relaxation in a fixed cell, 9 runs (72 atoms, 32 k-points, spin-polarised): from 1.9 min (3 steps) to 3.9 min (6 steps) on 16 vCPUs (AMD EPYC), summing to 27 min.", "r²SCAN single point with band energies, 3 runs (72 atoms, 32 k-points, bands at 32 k-points, spin-polarised): 2.2 to 2.8 min each on 16 vCPUs (AMD EPYC), summing to 7.4 min.", "Together these used 9.2 vCPU-hours."]}}